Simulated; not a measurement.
{"formula": "NaCuThTe3", "space_group": "Cmcm", "property": "electric field gradients and quadrupole couplings", "method": {"name": "r²SCAN+rVV10", "program": "dft", "known_error": "In our tests on 74 crystals, 83 quadrupole couplings of various elements lay typically 10% from the measured ones, and within 25% four times in five, though small ones can be far off."}, "notes": ["The gradients are for atoms at rest. Vzz is the tensor's principal value of largest size. A coupling is the size of eQVzz/h, for the isotope's tabulated quadrupole moment Q (Stone, IAEA, INDC(NDS)-0833, 2021). A site's number counts its element's sites in the structure's order.", "Spin–orbit coupling is left out, which can move the gradients at and beside Th and Te. In our tests it moved some heavy elements' by next to nothing, and Bi's in Bi₂Se₃ by over half.", "We haven't compared a gradient at Th with measurement, so the known error doesn't cover it.", "The remaining notes are on the crystal's structure and ground state.", "r²SCAN+rVV10 puts Cu's and Ag's filled d levels too high, so such a compound's gap is typically 0.6 to 1.1 eV too narrow, and can close.", "With spin–orbit coupling a gap in r²SCAN+rVV10 is usually too narrow, so it needn't be nearer the real one than the gap without."], "caution": "Some of these results are doubtful; see the notes after them.", "structure": {"cell": {"a": 4.338, "b": 14.454, "c": 11.528}, "sites": [["Na", "4c", 0, 0.2422, 0.25], ["Cu", "4c", 0, 0.5248, 0.25], ["Th", "4a", 0, 0, 0], ["Te", "4c", 0, 0.9157, 0.25], ["Te", "8f", 0, 0.3582, 0.5758]], "relaxed_in": "r²SCAN+rVV10", "starting_structure": "a calculated one from the Open Quantum Materials Database"}, "values": {"sites": {"Na": {"Vzz_1e21_V_per_m2": -0.27, "asymmetry": 0.16, "isotope": "23Na", "quadrupole_coupling_size_MHz": 0.674, "highest_NQR_line_MHz": 0.338}, "Cu": {"Vzz_1e21_V_per_m2": -0.21, "asymmetry": 0.47, "Vzz_axis": "along a", "isotope": "63Cu", "quadrupole_coupling_size_MHz": 1.12, "highest_NQR_line_MHz": 0.581}, "Th": {"Vzz_1e21_V_per_m2": 4.84, "asymmetry": 0.82, "isotope": "229Th", "quadrupole_coupling_size_MHz": 364, "highest_NQR_line_MHz": 99.1}, "Te1": {"Vzz_1e21_V_per_m2": 12.5, "asymmetry": 0.9}, "Te2": {"Vzz_1e21_V_per_m2": 16.6, "asymmetry": 0.05}}}, "ground_state": {"method": "r²SCAN+rVV10", "program": "dft", "energy_above_hull_meV_per_atom": 7, "magnetic_order": "none"}, "notes_on_the_results": {"notes": ["By Löwdin's projections, Cu's d orbitals hold 9.81 electrons, and dxy + dx²−y² − (dxz + dyz)/2 − dz² is −0.03, with z along the axis of Vzz. These counts move charge from anions to cations, so they compare only between sites with like neighbours, and to about 0.03 electron. A positive imbalance makes Vzz more positive, but uneven p orbitals, which aren't counted, often outweigh it.", "Where the asymmetry is near 1, Vzz's sign and axis say little."]}, "run_times": {"this_property": ["r²SCAN+rVV10 single point with electric field gradients (12 atoms, 120 k-points): 52 s on 4 vCPUs (Intel Xeon).", "r²SCAN+rVV10 single point (12 atoms, 120 k-points): 66 s on 4 vCPUs (Intel Xeon).", "Together these used 7.9 vCPU-minutes."]}}